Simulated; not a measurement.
{"formula": "Hf2Si", "space_group": "P6_3/mmc", "property": "plasma frequency and Fermi velocity", "method": {"name": "r²SCAN", "program": "The DFT code and BoltzTraP2 26.3.1", "known_error": "In our tests on 28 metals, its plasma frequencies missed the measured ones by 13% in the median and were mostly too high, most of all in the magnets Fe and FeSn, at 1.7 and 2.6 times the measured."}, "notes": ["BoltzTraP2 interpolated the bands from 13680 irreducible k-points. The sums over the Fermi surface are at 300 K, without spin–orbit coupling. The plasma frequency is Drude's, unscreened. All electrons are taken to have one mean free path λ, which isn't calculated. Correlations that make electrons heavier are left out."], "caution": "The crystal's structure or ground state is in some doubt; see the notes after the results.", "structure": {"cell": {"a": 4.721, "c": 5.658}, "sites": [["Hf", "2a", 0, 0, 0], ["Hf", "2c", "1/3", "2/3", 0.25], ["Si", "2d", "1/3", "2/3", 0.75]], "relaxed_in": "r²SCAN", "starting_structure": "a guess, made by putting other elements into a known structure and scaling its cell"}, "values": {"plasma_frequency_eV": 2.47, "rms_fermi_velocity_1e5_m_per_s": 4.25, "resistivity_times_mean_free_path_1e-16_ohm_m2": 38.1, "lowest_plasma_frequency_eV": 2.05, "highest_plasma_frequency_eV": 3.15, "resistivity_times_mean_free_path_along_best_axis_1e-16_ohm_m2": 25.5, "resistivity_times_mean_free_path_along_worst_axis_1e-16_ohm_m2": 50.7}, "ground_state": {"method": "r²SCAN", "program": "dft", "energy_above_hull_meV_per_atom": 299, "magnetic_order": "none"}, "notes_on_the_results": {"notes": ["The plasma frequency is 2.05 eV in the ab plane and 3.15 along c, with a root mean square of 2.47. On their own k-mesh, these sums have 0.24 states per eV and atom at the Fermi level.", "The resistivity times λ is 50.7 × 10⁻¹⁶ Ω m² in the ab plane and 25.5 along c, with a harmonic mean of 38.1.", "The remaining notes are on the crystal's structure and ground state.", "The crystal lies 299 meV per atom above another structure of this formula, one from the Materials Project in space group I4/mcm."]}, "run_times": {"this_property": ["r²SCAN single point with band energies, 8 runs (6 atoms, 567 k-points): from 14 s (bands at 70 k-points) to 30 s (bands at 320 k-points) on 4 vCPUs (AMD EPYC), summing to 3.1 min.", "r²SCAN single point with band energies, 11 runs (6 atoms, 567 k-points): from 9 s (bands at 396 k-points) to 39 s (bands at 2,736 k-points) on 16 vCPUs (AMD EPYC), summing to 4.5 min.", "BoltzTraP2, band interpolation and Boltzmann transport, 5 runs (6 atoms, 5 bands): from 4 s (70 irreducible k-points) to 68 s (2,499 irreducible k-points) on 4 vCPUs (Intel Xeon), summing to 91 s.", "BoltzTraP2, band interpolation and Boltzmann transport, 2 runs (6 atoms, 5 bands): 4.8 min (6,720 irreducible k-points) and 23 min (13,680 irreducible k-points) on 32 vCPUs.", "Together these used 16 vCPU-hours."]}}